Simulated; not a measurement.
{"formula": "Bi3Te2S", "space_group": "P-3m1", "property": "surface energy and work function", "of": {"face": "(0 0 0 1)", "termination": "S, with Bi at 1.22 Å beneath it as cut"}, "method": {"name": "r²SCAN+rVV10 on a slab", "program": "dft", "known_error": "In our r²SCAN tests, work functions were 0.2 eV too low on average and up to 0.7 (37 faces of 16 crystals), and five elements' mean surface energies within 21% of measurement; compounds' are untested."}, "notes": ["The surface stress is rough: in our test on one face of a metal, it went from 0.8 to 1.9 N/m with the mesh and the thickness.", "Layers, chains or molecules can stay where the learned potential left them, with forces under the limit, so the outer atoms' moves are unsure.", "The cut breaks no bond between nearest neighbours.", "The slab is bare and stoichiometric. A learned potential (PET-OMat) chose its cut and starting positions, from which r²SCAN+rVV10 relaxed it. A reconstruction may have been missed, and no other thickness was tried.", "The values leave out spin–orbit coupling.", "The remaining notes are on the crystal's structure and ground state.", "The ground state's two gaps alone don't show whether spin–orbit coupling has inverted the bands."], "caution": "The crystal's structure or ground state is in some doubt; see the notes after the results.", "structure": {"cell": {"a": 4.318, "c": 24.027}, "sites": [["Bi", "2c", 0, 0, 0.1036], ["Bi", "2d", "1/3", "2/3", 0.2763], ["Bi", "2d", "1/3", "2/3", 0.5354], ["Te", "2c", 0, 0, 0.3502], ["Te", "2d", "1/3", "2/3", 0.8094], ["S", "2d", "1/3", "2/3", 0.0527]], "relaxed_in": "r²SCAN+rVV10", "starting_structure": "a calculated one from the Materials Project", "slab": {"atoms": 12, "thickness_A": 24.0, "surface_cell": {"a": 4.32, "b": 4.32, "gamma": 120.0}}}, "values": {"surface_energy_J_per_m2": 0.15, "cleavage_energy_meV_per_A2": 18.9, "work_function_eV": 5.15, "tensile_surface_stress_averaged_over_directions_N_per_m": 0.2, "outer_atoms_move_out_from_slab_middle_A": {"S": 0.0}}, "ground_state": {"method": "r²SCAN+rVV10", "program": "dft", "energy_above_hull_meV_per_atom": 53, "magnetic_order": "none"}, "notes_on_the_results": {"notes": ["The slab has a gap of 0.13 eV, at whose middle the Fermi level is taken.", "The remaining notes are on the crystal's structure and ground state.", "Another structure of this formula, one built by analogy with a form of Bi₃Te₂Se, in space group P-3m1 too but with its atoms arranged differently, lies 48 meV per atom below the crystal.", "The ground state's bands, in r²SCAN+rVV10, touch or overlap only slightly, and that functional can close a real gap."]}, "run_times": {"this_property": ["The learned potential PET-OMat, first guess at the structure, which DFT may not use (12 atoms): 14 s on 4 vCPUs (AMD EPYC).", "The learned potential PET-OMat, screening and relaxations of candidate slabs (at most 128 atoms, 14 faces): 4.5 min on 16 vCPUs (Intel Xeon).", "r²SCAN+rVV10 relaxation in a fixed cell (12 atoms, 81 k-points, cell with vacuum, 5 steps): 64 s on 16 vCPUs (AMD EPYC).", "r²SCAN+rVV10 single point, 2 runs (12 atoms): 10 s (169 k-points, cell with vacuum) and 13 s (507 k-points) on 16 vCPUs (AMD EPYC).", "r²SCAN+rVV10 single point with band energies (12 atoms, 169 k-points, bands at 16 k-points, cell with vacuum): 11 s on 16 vCPUs (AMD EPYC).", "Together these used 99 vCPU-minutes."]}}